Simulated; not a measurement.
{"formula": "Ge", "crystal": "Ge", "space_group": "Fd-3m", "property": "how much a point defect lowers the lattice thermal conductivity", "of": {"defect": "Ni between the atoms", "charge": 0, "unpaired_electrons": 0, "masses_amu": {"Ni": 58.7}, "1e20_per_cm3_as_percent_of_the_atoms": 0.23}, "series": ["Defects between the atoms in Ge, at a charge of 0, as scatterers of heat", "Ni between the atoms in Ge, at each charge, as a scatterer of heat", "Ni between the atoms in different crystals, at a charge of 0, as a scatterer of heat"], "method": {"programs": "VASP 6.6.1 for the forces, phono3py 4.13 for three-phonon scattering and the Boltzmann equation, FourPhonon 1.3 for four-phonon scattering, and our own scripts for the sum over the three lowest branches, isotope scattering (by Tamura's formula), relaxations, force constants and T-matrix", "steps": ["The defect's spin and starting structure were taken from a separate search of ours in VASP, among several structures. By that search's energies in r²SCAN, set against HSE06's band edges, this is its stable charge for Fermi levels from 0 to 0.76 eV above the valence-band top, in a gap of 0.76 eV.", "It was relaxed in r²SCAN in supercells of 64 and 216 sites, and from r²SCAN's structure in HSE06 and in PBEsol in 64, each at that method's own lattice constants. Since one k-point can distort a defect in the small supercell, r²SCAN relaxed it there with 4 symmetric ones, and the force that one alone then leaves was taken out of the other two methods' relaxations. Its distances and stretching constants are given for the large supercell in r²SCAN, and for the small one in the other two.", "In each of those, force constants were calculated for the guest and its first neighbours, and for any far-moved or spin-bearing atoms and their neighbours, by moves of ±0.02 Å, with symmetry used for equivalent atoms. In r²SCAN's small supercell that was done for the nearest 15 atoms, out to about the second neighbours, and every method takes the outer ones' part from there. HSE06 and PBEsol take the change from the small supercell to the large one from r²SCAN. Further out, to about 11 Å, the change in the force constants comes from the defect's strain and the pure crystal's third-order constants.", "Each phonon's rate of scattering is the T-matrix's, which holds to all orders for one defect in an endless crystal (after Mingo and others, 2010). It's averaged over the defect's orientations, multiplied by the concentration, and added to the phonon's other rates. A rate that is given for a frequency is a weighted mean over the phonons within about 12% of it, each scaled to it as the fourth power (or within about 20% and as the square, for the pure crystal's). So near a sharp resonance it can be far from the rate at that very frequency. Mass and bonds interfere, so their separate parts don't add up to the whole. A resonance here is a frequency at which one scattering channel's phase shift rises through an odd multiple of π/2, where that channel scatters as strongly as it can. It may be sharp or very broad, and is counted only if the shift goes on by at least 0.1π before it falls back. The shifts are found with the crystal's spectrum smoothed over about 0.2% of its highest frequency, so a resonance that needs a sharper feature of that spectrum, such as a flat band's edge, isn't counted. In 200 tests on coarser grids of frequencies and wavevectors, 96% gave the same result within 3%. In the others the lowest resonance moved by up to 60%, or was found on only one grid.", "The pure crystal was relaxed in each method, at 0 K and with no thermal expansion. HSE06's was relaxed in r²SCAN with the hybrid's change in the forces and stress added, as found in a supercell of 64 atoms.", "Its harmonic force constants come from moving each atom by ±0.02 Å, in r²SCAN in a supercell of 216 atoms. HSE06's and PBEsol's are those, plus the method's own difference from r²SCAN in 64 atoms. Each supercell has one k-point, away from Γ, and a cutoff of 420 eV. The host's Ge has its d shell in the PAW core.", "Its third- and fourth-order constants were fitted to the forces in small, randomly shaken supercells, in r²SCAN and in PBEsol. HSE06 has no fit of its own. It takes r²SCAN's, with the third order multiplied by 1.01, the ratio of the two methods' cubic forces in one shaken supercell.", "The conductivity is the lattice's alone, with three-phonon, four-phonon and natural isotope scattering, and is a mean over directions unless one is named. Relaxation times were summed over a mesh of 29,791 wavevectors, except in the three lowest branches, which our own script summed over 6,000 distinct ones that crowd towards Γ. There the three- and four-phonon rates are interpolated, with the three-phonon ones near Γ calculated on meshes two and four times as fine. For longer waves than were calculated, both are taken to fall as the square of the frequency. What the full solution of the Boltzmann equation adds to the relaxation times' result was taken from a mesh of 9,261 wavevectors, and the tunnelling between branches was added."], "known_error": "This method missed our pass mark against measurements at 300 K. For 11 impurities that give few free carriers, r²SCAN's added thermal resistivity is typically off by a factor of 1.6, either way, where the mark was 1.5. The worst three are off by 2.5 to 3, and the conductivity itself typically by 22%. Of 21 pairs of their samples that differ clearly, 15 are in the right order. A twelfth impurity gave no result. No interstitial is in that check. The change in the force constants is cut off beyond the nearest atoms, in every method alike. Against r²SCAN's own forces for a frozen sound wave, on ten dopants, that put the bonds' part of the scattering off by about 10% in the middle of the acoustic band, and by a typical factor of 1.5 (2.7 at worst) at the lowest frequencies tested, either way. Against published calculations of 12 defects, r²SCAN's added resistivity is within 40% for nine. For three shallow dopants it's about two to four times smaller than theirs, which we haven't explained."}, "results": {"r²SCAN": {"mean_conductivity_at_300_K_W_per_m_K": {"pure": 57.9, "1e17 per cm³": 57.9, "1e18 per cm³": 57.4, "1e19 per cm³": 53.8, "1e20 per cm³": 39.1, "1e21 per cm³": 19.5}, "defects_per_cm3_that_lower_it_by": {"a tenth": 1.5e+19, "half": 3.1e+20}, "with_1e20_defects_per_cm3": {"fall_at_300_K_percent": 33, "added_thermal_resistivity_at_300_K_m_K_per_kW": 8.3, "conductivity_at_300_K_with_part_of_the_scattering_W_per_m_K": {"the change of the bonds alone, as if the guest had no mass": 43.7}, "other_conductivities_W_per_m_K": {"at 200 K": {"pure": 90.7, "with_defects": 56.1}, "at 400 K": {"pure": 42.4, "with_defects": 30.4}, "at 600 K": {"pure": 27.0, "with_defects": 21.0}, "with boundaries that limit free paths to 20 nm, at 300 K": {"pure": 8.64, "with_defects": 6.82}, "with boundaries that limit free paths to 100 nm, at 300 K": {"pure": 19.9, "with_defects": 13.2}, "with boundaries that limit free paths to 1000 nm, at 300 K": {"pure": 37.5, "with_defects": 22.9}}, "below_which_half_of_the_heat_is_carried_by_relaxation_times_at_300_K": {"frequency_THz": {"pure": 1.7}, "free_path_nm": {"pure": 270}}, "mean_scattering_rates_of_phonons_at_300_K_per_ns": {"0.5 THz": {"by_the_defects": 0.015, "by_their_bonds_alone": 0.0069, "in_the_pure_crystal": 0.72}, "1 THz": {"by_the_defects": 0.35, "by_their_bonds_alone": 0.13, "in_the_pure_crystal": 3.2}, "1.5 THz": {"by_the_defects": 22, "by_their_bonds_alone": 1.5, "in_the_pure_crystal": 8.7}, "2 THz": {"by_the_defects": 48, "by_their_bonds_alone": 31, "in_the_pure_crystal": 21}, "3 THz": {"by_the_defects": 72, "by_their_bonds_alone": 49, "in_the_pure_crystal": 58}, "4 THz": {"by_the_defects": 29, "by_their_bonds_alone": 12, "in_the_pure_crystal": 55}}}, "lowest_resonance": {"frequency_THz": 1.5}, "the_guest's_neighbours": [{"to": "6 Ge", "distance_Å": 2.41, "stretching_constant_eV_per_Å2": 3.0}], "principal_stiffnesses_against_moving_that_atom_alone_eV_per_Å2": {"Ni": [0.9, 4.7, 4.7]}}, "HSE06": {"mean_conductivity_at_300_K_W_per_m_K": {"pure": 63.6, "1e17 per cm³": 63.6, "1e18 per cm³": 63.1, "1e19 per cm³": 59.4, "1e20 per cm³": 43.7, "1e21 per cm³": 21.8}, "defects_per_cm3_that_lower_it_by": {"a tenth": 1.7e+19, "half": 3.4e+20}, "with_1e20_defects_per_cm3": {"fall_at_300_K_percent": 31, "added_thermal_resistivity_at_300_K_m_K_per_kW": 7.2, "conductivity_at_300_K_with_part_of_the_scattering_W_per_m_K": {"the change of the bonds alone, as if the guest had no mass": 49.2}, "other_conductivities_W_per_m_K": {"at 200 K": {"pure": 99.6, "with_defects": 63.0}, "at 400 K": {"pure": 46.5, "with_defects": 33.8}, "at 600 K": {"pure": 29.7, "with_defects": 23.4}, "with boundaries that limit free paths to 20 nm, at 300 K": {"pure": 8.86, "with_defects": 7.12}, "with boundaries that limit free paths to 100 nm, at 300 K": {"pure": 20.7, "with_defects": 14.0}, "with boundaries that limit free paths to 1000 nm, at 300 K": {"pure": 39.8, "with_defects": 24.7}}, "below_which_half_of_the_heat_is_carried_by_relaxation_times_at_300_K": {"frequency_THz": {"pure": 1.7}, "free_path_nm": {"pure": 320}}, "mean_scattering_rates_of_phonons_at_300_K_per_ns": {"0.5 THz": {"by_the_defects": 0.014, "by_their_bonds_alone": 0.0064, "in_the_pure_crystal": 0.64}, "1 THz": {"by_the_defects": 0.31, "by_their_bonds_alone": 0.12, "in_the_pure_crystal": 2.8}, "1.5 THz": {"by_the_defects": 13, "by_their_bonds_alone": 1.1, "in_the_pure_crystal": 8.0}, "2 THz": {"by_the_defects": 39, "by_their_bonds_alone": 24, "in_the_pure_crystal": 18}, "3 THz": {"by_the_defects": 65, "by_their_bonds_alone": 44, "in_the_pure_crystal": 58}, "4 THz": {"by_the_defects": 29, "by_their_bonds_alone": 12, "in_the_pure_crystal": 53}}}, "lowest_resonance": {"frequency_THz": 1.6}, "the_guest's_neighbours": [{"to": "6 Ge", "distance_Å": 2.41, "stretching_constant_eV_per_Å2": 3.1}], "principal_stiffnesses_against_moving_that_atom_alone_eV_per_Å2": {"Ni": [1.0, 4.9, 4.9]}}, "PBEsol": {"mean_conductivity_at_300_K_W_per_m_K": {"pure": 48.4, "1e17 per cm³": 48.4, "1e18 per cm³": 47.9, "1e19 per cm³": 44.7, "1e20 per cm³": 32.8, "1e21 per cm³": 16.7}, "defects_per_cm3_that_lower_it_by": {"a tenth": 1.4e+19, "half": 3.3e+20}, "with_1e20_defects_per_cm3": {"fall_at_300_K_percent": 32, "added_thermal_resistivity_at_300_K_m_K_per_kW": 9.8, "conductivity_at_300_K_with_part_of_the_scattering_W_per_m_K": {"the change of the bonds alone, as if the guest had no mass": 36.2}, "other_conductivities_W_per_m_K": {"at 200 K": {"pure": 77.1, "with_defects": 47.6}, "at 400 K": {"pure": 35.0, "with_defects": 25.3}, "at 600 K": {"pure": 21.8, "with_defects": 17.1}, "with boundaries that limit free paths to 20 nm, at 300 K": {"pure": 7.3, "with_defects": 5.84}, "with boundaries that limit free paths to 100 nm, at 300 K": {"pure": 16.0, "with_defects": 10.9}, "with boundaries that limit free paths to 1000 nm, at 300 K": {"pure": 30.3, "with_defects": 18.7}}, "below_which_half_of_the_heat_is_carried_by_relaxation_times_at_300_K": {"frequency_THz": {"pure": 1.4}, "free_path_nm": {"pure": 370}}, "mean_scattering_rates_of_phonons_at_300_K_per_ns": {"0.5 THz": {"by_the_defects": 0.021, "by_their_bonds_alone": 0.01, "in_the_pure_crystal": 0.77}, "1 THz": {"by_the_defects": 3.3, "by_their_bonds_alone": 0.24, "in_the_pure_crystal": 3.5}, "1.5 THz": {"by_the_defects": 22, "by_their_bonds_alone": 16, "in_the_pure_crystal": 12}, "2 THz": {"by_the_defects": 56, "by_their_bonds_alone": 52, "in_the_pure_crystal": 34}, "3 THz": {"by_the_defects": 74, "by_their_bonds_alone": 60, "in_the_pure_crystal": 80}, "4 THz": {"by_the_defects": 7.9, "by_their_bonds_alone": 15, "in_the_pure_crystal": 99}}}, "lowest_resonance": {"frequency_THz": 1.1}, "the_guest's_neighbours": [{"to": "6 Ge", "distance_Å": 2.42, "stretching_constant_eV_per_Å2": 3.1}], "principal_stiffnesses_against_moving_that_atom_alone_eV_per_Å2": {"Ni": [0.6, 5.0, 5.0]}}}, "agreement": "At 300 K, 1e20 of these defects per cm³ lower the mean conductivity by 33% in r²SCAN, 31% in HSE06 and 32% in PBEsol. So the methods roughly agree on the added resistivity, whose largest value is 1.37 times the smallest. The lowest resonance is at 1.5 THz in r²SCAN, 1.6 THz in HSE06 and 1.1 THz in PBEsol.", "structure": {"host": {"cell_in_Å": {"r²SCAN": {"a": 5.68}, "HSE06": {"a": 5.675}, "PBEsol": {"a": 5.701}}, "sites_in_r²SCAN": [["Ge", "8a", 0.125, 0.125, 0.125]], "origin_choice": 2, "starting_structure": "a measured one from the Crystallography Open Database"}, "the_guest's_place_in_r²SCAN_as_fractions_of_the_cell": [0.75, 0.0, 0.25], "nearby_atoms_in_r²SCAN_in_Å_from_the_guest_with_x_along_a_and_y_in_the_plane_of_a_and_b": [["Ni", 0.0, 0.0, 0.0], ["Ge", 2.19, 0.71, -0.72], ["Ge", -0.71, -2.19, -0.72], ["Ge", -0.71, 0.71, 2.19], ["Ge", 0.71, 2.19, 0.72], ["Ge", 0.71, -0.71, -2.19], ["Ge", -2.19, -0.71, 0.71], ["Ge", 2.12, -2.12, 2.12], ["Ge", -2.12, 2.12, -2.12], ["Ge", 3.57, -0.72, 0.72], ["Ge", 0.72, -3.57, 0.72], ["Ge", 0.72, -0.72, 3.58], ["Ge", -0.72, 0.72, -3.58], ["Ge", -0.72, 3.57, -0.72], ["Ge", -3.58, 0.72, -0.72]]}, "notes": {"on all the methods": ["These values are for this defect alone, spread at random, with no clusters or precipitates. The higher concentrations may be far more than the crystal can dissolve.", "Spin–orbit coupling is left out.", "In r²SCAN, the added resistivity at 1e20 per cm³ changes by 1.9% without the finest mesh of wavevectors, by relaxation times, and by 0.73% if the second neighbours' own force constants come from the strain alone.", "The pure crystal's band gap closes, or nearly so, at Γ in PBEsol. The supercells' k-points avoid Γ, and have a gap.", "The pure crystal's own force constants and scattering rates were calculated once beforehand, in 178 core-hours, which the runs below leave out."], "on r²SCAN": ["The guest is held so loosely that it would move by 0.21 Å (root mean square) along its softest direction at 300 K, against 0.08 Å in the pure crystal. Harmonic force constants describe that poorly, so these values are rough."], "on HSE06": ["The guest is held so loosely that it would move by 0.19 Å (root mean square) along its softest direction at 300 K, against 0.08 Å in the pure crystal. Harmonic force constants describe that poorly, so these values are rough."], "on PBEsol": ["The guest is held so loosely that it would move by 0.28 Å (root mean square) along its softest direction at 300 K, against 0.09 Å in the pure crystal. Harmonic force constants describe that poorly, so these values are rough.", "Its highest filled level lies only 0.32 eV below the lowest empty one of that spin. The force constants are sensitive to that gap, and phonons may also scatter by exciting the electrons, which is left out."]}, "run_times": ["r²SCAN relaxation in VASP, 2 runs (65 to 217 atoms): 695 to 1,854 s each on 32 vCPUs (AMD EPYC, Intel Xeon).", "r²SCAN relaxation in VASP (65 atoms): 242 s on 16 vCPUs (AMD EPYC).", "r²SCAN force constants in VASP (65 atoms): 789 s on 16 vCPUs (AMD EPYC).", "the change in the force constants, and the supercell's stability, 4 runs: 1 to 2 s each on 4 vCPUs (AMD EPYC, Intel Xeon).", "r²SCAN force constants in VASP, 2 runs (217 atoms): 1,746 to 2,669 s each on 32 vCPUs (AMD EPYC, Intel Xeon).", "the T-matrix, and the Boltzmann equation in phono3py, 3 runs: 321 to 423 s each on 16 vCPUs (AMD EPYC, Intel Xeon).", "the scattering's phase shifts, for any resonances, 3 runs: 62 to 65 s each on 16 vCPUs (Intel Xeon).", "HSE06 relaxation in VASP (65 atoms): 1,766 s on 16 vCPUs (AMD EPYC).", "HSE06 force constants in VASP (65 atoms): 5,469 s on 16 vCPUs (AMD EPYC).", "PBEsol relaxation in VASP (65 atoms): 62 s on 16 vCPUs (AMD EPYC).", "PBEsol force constants in VASP (65 atoms): 220 s on 16 vCPUs (Intel Xeon)."]}